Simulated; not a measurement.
{"formula": "V2Pd3", "space_group": "I4/mmm", "property": "surface energy and work function", "of": {"face": "(1 0 1)", "termination": "half a plane of Pd, with Pd at 0.53 Å and V at 1.08 Å beneath it as cut"}, "method": {"name": "r²SCAN on a slab", "program": "dft", "known_error": "In our r²SCAN tests on four faces of Fe and Ni, work functions were 0.25 to 1.0 eV too low, and Fe's mean surface energy matched measurement; other magnets' are untested."}, "notes": ["The slab was started in the crystal's magnetic order, and no other was tried at the face.", "The surface stress is rough: in our test on one face of a metal, it went from 0.8 to 1.9 N/m with the mesh and the thickness.", "The moments are sizes, for each element's outermost atoms, however deep those lie. Each is within a sphere whose radius is about 0.4 of its atom's shortest bond, so a change in that bond at the face changes the value by that alone.", "The cut leaves half of one plane on each side, and a face that ends in a whole plane can have very different values.", "The cut breaks 29.7 V–Pd (2.67 to 2.74 Å), 18.6 Pd–Pd (2.73 to 2.86 Å) and 7.4 V–V (2.73 Å) bonds per nm², for the two new faces together.", "The slab is bare and stoichiometric. A learned potential (PET-OMat) chose its cut and starting positions, from which r²SCAN relaxed it. A reconstruction may have been missed, and no other thickness was tried.", "The remaining notes are on the crystal's structure and ground state.", "r²SCAN can give a metal moments that are too large, or that the real one lacks, and can choose the wrong order.", "r²SCAN's large moments on V made several metals' volumes over 5% too large in our tests."], "caution": "The crystal's structure or ground state is in some doubt; see the notes after the results.", "values": {"surface_energy_J_per_m2": 1.98, "work_function_eV": 4.24, "tensile_surface_stress_averaged_over_directions_N_per_m": 1.2, "outer_atoms_move_out_from_slab_middle_A": {"Pd": -0.14}, "moment_within_spheres_of_topmost_atoms_μB": {"V": 2.02}, "their_moment_within_spheres_in_the_crystal_μB": {"V": 1.72}}, "structure": {"cell": {"a": 2.751, "c": 19.212}, "sites": [["V", "4e", 0, 0, 0.3998], ["Pd", "2a", 0, 0, 0], ["Pd", "4e", 0, 0, 0.1956]], "relaxed_in": "r²SCAN", "starting_structure": "a calculated one from the Alexandria database", "slab": {"atoms": 40, "thickness_A": 10.8, "surface_cell": {"a": 2.77, "b": 19.4, "gamma": 90.0}}}, "ground_state": {"method": "r²SCAN", "program": "dft", "energy_above_hull_meV_per_atom": 36, "magnetic_order": "antiferromagnetic"}, "notes_on_the_results": {"notes": ["Another cut of this face gives 1.99 J/m², as the mean of its two sides.", "The remaining notes are on the crystal's structure and ground state.", "In its magnetic order, a distortion strains the crystal by up to 0.8%, which is averaged out in the structure that is given."]}, "run_times": {"this_property": ["The learned potential PET-OMat, first guess at the structure, which DFT may not use (10 atoms): 8 s on 4 vCPUs (Intel Xeon).", "The learned potential PET-OMat, screening and relaxations of candidate slabs, 3 runs (at most 96 atoms): from 47 s (1 face) to 2.6 min (14 faces) on 16 vCPUs (AMD EPYC), summing to 4.4 min.", "r²SCAN relaxation in a fixed cell, 5 runs (spin-polarised, cell with vacuum): from 76 s (20 atoms, 91 k-points, 5 steps) to 6.1 min (30 atoms, 52 k-points, 5 steps) on 16 vCPUs (Intel Xeon), summing to 19 min.", "r²SCAN single point, 10 runs (spin-polarised): from 56 s (10 atoms, 1,440 k-points) to 7.7 min (30 atoms, 120 k-points, cell with vacuum) on 16 vCPUs (Intel Xeon), summing to 29 min.", "Together these used 14 vCPU-hours.", "These runs were for 5 cuts of its faces together."]}}